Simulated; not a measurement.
{"formula": "ZnO", "space_group": "P6_3mc", "property": "the optical frequencies, with the atoms that move in each", "method": {"name": "lattice dynamics at Γ, starting from the crystal as relaxed in AM05", "program": "VASP 6.6.1", "run_in": "AM05", "as_run": ["VASP calculated the vibrations at Γ from displacements in AM05, for the relaxed crystal."], "in_general": "The harmonic frequencies at the zone centre of the primitive cell are calculated in the ground state's own method and magnetic order, for a metal or an insulator. They leave out the longitudinal shift, anharmonicity and the rest of the zone, so they can't show that a crystal is stable. Against 15 or more crystals' measurements, r²SCAN's and HSE06's highest frequency was typically 2 or 3% off, more if soft. Our DFT code gives the force constants, or VASP the forces on displaced atoms, from which our own scripts take them. The scripts impose the crystal's symmetry and the acoustic sum rule, and find the modes."}, "notes": ["VASP calculated the vibrations at Γ from displacements in AM05, for the relaxed crystal."], "values": {"lowest_optical_vibration_at_Γ_in_cm⁻¹": 91, "highest_vibration_at_Γ_without_the_longitudinal_shift_in_cm⁻¹": 528}, "structure": {"cell": {"a": 3.236, "c": 5.222}, "sites": [["Zn", "2b", "1/3", "2/3", 0], ["O", "2b", "1/3", "2/3", 0.3791]], "relaxed_in": "AM05", "starting_structure": "a measured one from the Crystallography Open Database"}, "notes_on_the_results": {"notes": ["Optical vibrations at Γ in cm⁻¹, each with the element that has the largest share of its kinetic energy: 91 (×2, 86% Zn), 250 (99% Zn), 363 (80% O), 384 (×2, 80% O), 416 (×2, 86% O), 528 (99% O). In a polar crystal these are the transverse frequencies.", "Each element's frequency in cm⁻¹, if one of its atoms moved in every primitive cell, all in step, with the other atoms held, as a root mean square over sites and directions: Zn 188 and O 391. That leaves out the forces between an atom and its own copies, the nearest 3.2 Å away, so an atom that moved alone could be far faster. The root mean square of all the frequencies at Γ, with the three acoustic ones as zero, is 307 cm⁻¹."]}, "run_times": {"this_calculation": ["VASP, AM05 forces in one displaced cell for Γ phonons, 4 runs (4 atoms, 600 k-points): 37 to 40 s each on 16 vCPUs (AMD EPYC), summing to 2.5 min."]}}